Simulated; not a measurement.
{"formula": "Er2MoO6", "space_group": "C2/c", "property": "Bader charges", "method": {"name": "r²SCAN, with Bader's analysis of the density", "program": "our DFT code", "known_error": "In our tests on ten compounds of lanthanides with 4f in the core, our DFT code's charge on the lanthanide was 0.03 to 0.08 e higher than VASP's, and no other element's differed by more."}, "notes": ["Sites are numbered by element in the order of the structure's list, and are given only where an element's atoms differ by 0.05 e or more.", "A Bader charge is not an oxidation state: in a salt it's usually smaller, and in an alloy it also counts how the atoms share the space.", "Our own script averages the atoms' charges, and gives any maximum of the density on a bond between two like atoms of a non-metal or metalloid to those atoms.", "The remaining notes are on the crystal's structure and ground state.", "Er is calculated as trivalent, with its 4f electrons held in the core, so their moment and levels are left out. Its PAW file is pslibrary's, regenerated with an added f projector that was set by agreement with VASP.", "The gap in r²SCAN is usually too narrow, but the 4f levels that are left out, above all Pr's and Tb's, can really lie inside a wide gap, and make the real one narrower still."], "structure": {"cell": {"a": 16.235, "b": 10.911, "c": 5.29, "beta": 108.41}, "sites": [["Er", "4e", 0, 0.1067, 0.25], ["Er", "4e", 0, 0.6365, 0.25], ["Er", "8f", 0.1671, 0.1164, 0.8778], ["Mo", "8f", 0.1548, 0.3598, 0.4379], ["O", "8f", 0.0718, 0.2348, 0.582], ["O", "8f", 0.0796, 0.4694, 0.4869], ["O", "8f", 0.0913, 0.0189, 0.0789], ["O", "8f", 0.1057, 0.2798, 0.1279], ["O", "8f", 0.2285, 0.2959, 0.7431], ["O", "8f", 0.237, 0.4488, 0.3621]], "relaxed_in": "r²SCAN", "starting_structure": "a measured one from the Crystallography Open Database"}, "values": {"mean_charges_e": {"Er": 2.24, "Mo": 2.81, "O": -1.21}, "charges_of_unlike_sites_e": {"O1": -1.37, "O2": -1.11, "O3": -1.4, "O4": -1.13, "O5": -1.15, "O6": -1.12}, "mean_basin_volumes_Å3": {"Er": 12.3, "Mo": 9.3, "O": 12.9}}, "ground_state": {"method": "r²SCAN", "program": "our DFT code", "energy_above_hull_meV_per_atom": 0, "magnetic_order_without_4f_moments": "none"}, "run_times": {"this_property": ["Our DFT code, r²SCAN single point with Bader charges (36 atoms, 105 k-points): 33 s on 16 vCPUs (AMD EPYC)."]}}